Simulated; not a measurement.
{"formula": "Cs3Bi3SnS8", "space_group": "R-3m", "property": "refractive index and optical absorption", "method": {"name": "r²SCAN+rVV10 by independent particles, moved to HSE06's gap, without excitons, local fields, phonons or spin–orbit coupling", "program": "dft", "known_error": "In our tests on 54 crystals with direct gaps over 1.2 eV, it missed the refractive index measured below the gap by 3% on average, while Abbe numbers were about a quarter too high, and absorption near the edge was often only half the measured."}, "notes": ["If p, d or f levels of Bi form a band edge, spin–orbit coupling mixes them, which can brighten a weak or forbidden transition, though not one that parity forbids, and can shrink the spread between polarisations.", "The onsets share the error of HSE06's gap. In our tests on 150 semiconductors to which it gave 1 to 4 eV, HSE06 missed the measured gap by 0.3 eV on average, and was up to about 1 eV too narrow in ionic ones.", "Coordinates of k are in the reciprocal axes of the conventional cell."], "caution": "Some of these results are doubtful; see the notes after them.", "values": {"refractive_index_at_long_wavelengths": 2.56, "electronic_permittivity": 6.58, "refractive_index_at_589_nm": 2.8, "refractive_index_at_589_nm_by_polarisation": {"across c": 2.9, "along c": 2.59}, "birefringence_at_long_wavelengths": 0.214, "birefringence_at_589_nm": 0.311, "abbe_number": null, "onset_of_direct_absorption_at_1_per_μm_eV": 2.46, "onset_above_band_gap_eV": 0.72, "onset_of_direct_absorption_at_10_per_μm_eV": 3.26, "direct_absorption_at_589_nm_per_μm": 0, "efficiency_of_an_ideal_solar_cell_0.5_μm_thick_by_direct_absorption_percent": 8.2}, "structure": {"cell": {"a": 8.079, "c": 24.745}, "sites": [["Cs", "9d", 0.5, 0, 0.5], ["Bi", "9e", 0.5, 0, 0], ["Sn", "3a", 0, 0, 0], ["S", "6c", 0, 0, 0.2694], ["S", "18h", 0.1534, 0.8466, 0.0597]], "relaxed_in": "r²SCAN+rVV10", "starting_structure": "a calculated one from the Alexandria database"}, "ground_state": {"method": "r²SCAN+rVV10", "program": "dft", "energy_above_hull_meV_per_atom": 34, "magnetic_order": "none"}, "notes_on_the_results": {"notes": ["Every transition is moved up by 0.56 eV, which makes the least direct gap 2.36 eV, as in HSE06. The band gap in HSE06 is 1.74 eV, and without phonons nothing is absorbed between the two.", "The transition across r²SCAN+rVV10's least direct gap, at a point near k = (0.14, 0.15, 0.03), is weak: its Kane energy 2|p|²/m is 0.01 eV, as a mean over polarisations (0.02 across c and 0.00 along c). The first transition at that point whose mean Kane energy is 1 eV or more lies 1.53 eV higher.", "Some polarisation reaches 1 per μm at 2.43 eV, and at 2.84 eV all of them do, a spread of 0.40 eV. By axis, it is first reached at 2.43 eV across c and 2.84 eV along c. In between, the strongest absorption falls back to 1.8 per μm, at 2.78 eV.", "Up to 9 eV, the mean ε₂, smoothed by 0.1 eV, has peaks of 15 at 4.5 eV and 4.2 at 7.3 eV.", "The mean index rises by 0.2181 from 656 to 486 nm, for an Abbe number of 8.3, which doesn't count, since the crystal absorbs at or near those wavelengths.", "Sunlight (AM1.5G) offers 21.3 mA/cm² above the band gap of 1.74 eV, of which a film 500 nm thick on a mirror, with no reflection at its front, absorbs 6.3 by direct transitions. With only the radiative loss of a perfect absorber with that gap, a film's efficiency would be 8.2%. With so indirect a gap a real film also absorbs with a phonon's help, as silicon does, and could be far more efficient.", "Spin–orbit coupling, which is left out, narrows the least direct gap by 0.21 eV, and may move the onsets by as much.", "The remaining notes are on the crystal's structure and ground state.", "Spin–orbit coupling narrows the gap in r²SCAN+rVV10 little, if at all. In our tests on such compounds of Pb, Bi or Po, that gap was typically 20 to 30% narrower than HSE06's, which may itself be too wide."]}, "run_times": {"this_property": ["HSE06 single point with band energies (15 atoms, 50 k-points, bands at 3 k-points): 43 s on 16 vCPUs (Intel Xeon).", "r²SCAN+rVV10 single point with independent-particle optics (15 atoms, 50 k-points, 149 bands, k·p interpolation between the k-points): 30 s on 4 vCPUs (AMD EPYC).", "r²SCAN+rVV10 single point with independent-particle optics (15 atoms, 50 k-points, 1 k-point for the optics, 29 empty bands): 20 s on 4 vCPUs (AMD EPYC).", "Together these used 15 vCPU-minutes."]}}